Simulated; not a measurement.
{"series": "Knocking Hf, kicked with all its shared ligands, off bare amorphous HfO₂, along the normal, after a modification (9 in the cell, or 7.5 per nm²)", "what_changes": "the modifier, and with it the site", "about": "These values are gathered from the members' own records, and the series may have further members that aren't given here. A pair of members is compared in the methods that have both. The methods disagree on it if two put it in opposite orders, each by more than any stated margin, and it's otherwise too close to tell if one is within that margin. Signs are counted likewise. A percentage is null where the mean size is within the margin. Agreement between methods doesn't show that they're right.", "quantities": [{"quantity": "the least kick that takes it off, in eV", "methods_and_checks": ["Molecular dynamics in r²SCAN in VASP, on few k-points, with each threshold found to within 3%. Where surfaces are compared, each has one site, chosen for its few bonds to the host, and beside a foreign atom if any is. It needn't be the easiest site. A group's atoms all get the same velocity, and the threshold for a recoil of just one of them could be quite different. A sample was searched again in other functionals. Three thresholds in r²SCAN were checked against electron-beam damage. A threshold's largest part is the energy to free an atom, which was checked by 24 elements' cohesive energies, without zero-point or spin–orbit terms. In r²SCAN those are a mean of 0.36 eV (6%) off, and the differences between elements 0.51 eV (25%), of which 94% have the right sign. The three thresholds meet the marks that were set beforehand, and those differences miss theirs, of 20%. Neither check has a surface of this sort, so it's unchecked."], "members": [{"member": "O replaced by 2 Cl: HfCl₄ from atom 93, with 3 bonds to Cl and Hf", "note": "Its own record lists doubts.", "r²SCAN": 5.61}, {"member": "O replaced by 2 F: HfF₅ from atom 61, with 6 bonds to F and Hf", "note": "HfF₄ leaves. Its own record lists doubts.", "r²SCAN": 8.93}, {"member": "added HCl: HfCl₄ from atom 63, with 4 bonds to Cl and Hf", "note": "Its own record lists doubts.", "r²SCAN": 3.94, "PBEsol": 4.91, "RPBE": 2.36}, {"member": "added HF: HfF₃(OH₂) from atom 82, with 4 bonds to F, Hf and O", "note": "HfF₃(OH) leaves. Its own record lists doubts.", "r²SCAN": 8.18}]}, {"quantity": "the frozen removal energy, in eV", "methods_and_checks": ["In VASP, on few k-points. The energy to take the kicked atoms far away with every atom frozen, theirs and the slab's, as single points on the r²SCAN structure. The slab and the free atoms are each neutral, and each the lowest that a few starting spins led to. The other methods start from r²SCAN's electronic states, and only rVV10 has long-range dispersion. Nothing relaxes, so it's more than a desorption energy. It can't be measured."], "members": [{"member": "O replaced by 2 Cl: HfCl₄ from atom 93, with 3 bonds to Cl and Hf", "note": "Its own record lists doubts.", "r²SCAN": 3.85, "r²SCAN+rVV10": 4.27, "PBEsol": 3.77, "RPBE": 2.6, "HSE06": 3.59}, {"member": "O replaced by 2 F: HfF₅ from atom 61, with 6 bonds to F and Hf", "note": "Its own record lists doubts.", "r²SCAN": 14.51, "r²SCAN+rVV10": 15.03, "PBEsol": 13.52, "RPBE": 11.25, "HSE06": 14.47}, {"member": "added HCl: HfCl₄ from atom 63, with 4 bonds to Cl and Hf", "note": "Its own record lists doubts.", "r²SCAN": 4.6, "r²SCAN+rVV10": 5.2, "PBEsol": 4.49, "RPBE": 2.97, "HSE06": 4.24}, {"member": "added HF: HfF₃(OH₂) from atom 82, with 4 bonds to F, Hf and O", "note": "Its own record lists doubts.", "r²SCAN": 10.83, "r²SCAN+rVV10": 11.22, "PBEsol": 10.47, "RPBE": 8.65, "HSE06": 10.58}], "agreement": {"margin": 0.1, "all methods": {"on_each_member's_sign": {"agree": 4, "disagree": 0}, "on_each_pair's_order": {"agree": 6, "disagree": 0}}, "r²SCAN+rVV10 against r²SCAN": {"on_each_member's_sign": {"agree": 4, "disagree": 0}, "on_each_pair's_order": {"agree": 6, "disagree": 0}, "mean_difference": 0.483, "mean_absolute_difference_as_percent_of_the_mean_size": 5.7, "mean_absolute_difference_in_changes_between_members_as_percent_of_their_mean_size": 1.9}, "PBEsol against r²SCAN": {"on_each_member's_sign": {"agree": 4, "disagree": 0}, "on_each_pair's_order": {"agree": 6, "disagree": 0}, "mean_difference": -0.385, "mean_absolute_difference_as_percent_of_the_mean_size": 4.6, "mean_absolute_difference_in_changes_between_members_as_percent_of_their_mean_size": 7.8}, "RPBE against r²SCAN": {"on_each_member's_sign": {"agree": 4, "disagree": 0}, "on_each_pair's_order": {"agree": 6, "disagree": 0}, "mean_difference": -2.08, "mean_absolute_difference_as_percent_of_the_mean_size": 24.6, "mean_absolute_difference_in_changes_between_members_as_percent_of_their_mean_size": 17.2}, "HSE06 against r²SCAN": {"on_each_member's_sign": {"agree": 4, "disagree": 0}, "on_each_pair's_order": {"agree": 6, "disagree": 0}, "mean_difference": -0.227, "mean_absolute_difference_as_percent_of_the_mean_size": 2.7, "mean_absolute_difference_in_changes_between_members_as_percent_of_their_mean_size": 2.5}}}]}